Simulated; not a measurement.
{"formula": "Sr6YAl(BO3)6", "space_group": "R-3", "property": "spin–orbit splittings at the band edges", "method": {"name": "r²SCAN with spin–orbit coupling", "program": "dft", "known_error": "In our tests on 11 semiconductors with no atom heavier than tellurium, r²SCAN's split-off energies were typically 5% under the measured ones (in Carrier and Wei, arXiv:cond-mat/0403409), while its gaps are usually too narrow, and its spin splittings have had only one test against measurement (Sakano et al., arXiv:1205.3005)."}, "notes": ["The bands, and so the gap, were made self-consistent with spin–orbit coupling, with no atom moved.", "The crystal has an inversion, which with time reversal keeps every level twofold, so no band's spins are split.", "Coordinates of k are in the reciprocal axes of the conventional cell.", "The remaining notes are on the crystal's structure and ground state.", "The gap in r²SCAN is typically 20 to 30% too narrow, by our tests."], "structure": {"cell": {"a": 12.163, "c": 9.088}, "sites": [["Sr", "18f", 0.042, 0.4724, 0.3045], ["Y", "3a", 0, 0, 0], ["Al", "3b", 0, 0, 0.5], ["B", "18f", 0.0573, 0.1901, 0.2439], ["O", "18f", 0.0088, 0.2633, 0.1949], ["O", "18f", 0.0312, 0.8701, 0.151], ["O", "18f", 0.0412, 0.1494, 0.3884]], "relaxed_in": "r²SCAN", "starting_structure": "a calculated one from the Materials Cloud three-dimensional crystals database, as copied in the data set Massive Atomic Diversity"}, "values": {"r²SCAN_gap_without_the_coupling_eV": 5.74, "r²SCAN_gap_with_the_coupling_eV": 5.74, "valence_top_at": "near k = (0.65, −0.56, 0.15)", "conduction_bottom_at": "Γ", "valence_spin_splitting_meV": 0, "valence_spin_splitting_coefficient_α_eV_Å": 0, "conduction_spin_splitting_meV": 0, "conduction_spin_splitting_coefficient_α_eV_Å": 0}, "ground_state": {"method": "r²SCAN", "program": "dft", "energy_above_hull_meV_per_atom": 0, "magnetic_order": "none"}, "notes_on_the_results": {"notes": ["Without the coupling, neither edge is a threefold level that lies clear of the other bands, so no split-off energy is given."]}, "run_times": {"this_property": ["r²SCAN+SOC single point with band energies (32 atoms, 3×3×3 k-mesh, with a search for the band edges): 7.5 min on 16 vCPUs (AMD EPYC)."]}}